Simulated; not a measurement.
{"formula": "Rb2YTe3O12", "space_group": "R-3m", "property": "orbital make-up of the electronic states", "method": {"name": "r²SCAN, with Löwdin's projections of the states", "program": "our DFT code", "known_error": "In our tests on 61 crystals, our DFT code and VASP agreed within 0.05 eV on a centre and 1 point on a share nine times in ten, but another choice of orbitals often changes a share by 10 to 60% of itself, and typically moves a centre by 0.1 eV, or by 0.3 for an early metal's d and 0.7 for a metal's p."}, "notes": ["Our DFT code projects the states on free atoms' orbitals, made orthogonal by Löwdin's method, and our own script averages over energy, so counts and shares are approximate.", "A shell's centre is the mean energy of the middle 80% of its filled states, over all its element's atoms, and its marks are the means around their 10% and 90% points. Its count includes its share of the bonds, so a formally empty shell has one too.", "What a shell has below the lowest energy that is counted, as in the 2s bands of N, O and F, is left out, so its count can be short.", "Energies are from the Fermi level, and states are counted down to −12 eV, or −17 for Rb 4p and Te 5s. A shell may have gaps between its marks, so its centre is a mean and needn't be a level. Weight in a distant band can pull a mark far out, and the centre too.", "Densities of states are of both spins, and are converged to about 5%, except beside narrow peaks and in dips. Those at the Fermi level are averaged over about 0.1 eV, so beside a steep edge they take in its tail.", "The empty d shell of Rb isn't projected on, though those of Ca, Sr and Ba are. So the other atoms' figures take in part of that weight, and can read up to about a fifth higher than they would beside one of those three.", "The rest of the states lies in shells that aren't named, such as most elements' outer s, or in no orbital, as between the atoms. Most metals' empty p shells aren't projected on, so their neighbours' counts and shares take in part of that weight.", "The d shell of Y is wide enough to take in part of the neighbours' states, so its weight in the filled states and at the Fermi level can be too high.", "These states are calculated without spin–orbit coupling, which would split Rb 4p and Te 5p.", "The remaining notes are on the crystal's structure and ground state.", "Without a U, r²SCAN can turn an insulating oxide or halide with moments into a metal.", "r²SCAN can give a metal moments that are too large, or that the real one lacks, and can choose the wrong order."], "caution": "The crystal's structure or ground state is in some doubt; see the notes after the results.", "structure": {"cell": {"a": 7.32, "c": 18.592}, "sites": [["Rb", "6c", 0, 0, 0.3794], ["Y", "3a", 0, 0, 0], ["Te", "9d", 0.5, 0, 0.5], ["O", "18h", 0.1316, 0.8684, 0.1809], ["O", "18h", 0.1452, 0.8548, 0.9322]], "relaxed_in": "r²SCAN", "starting_structure": "a calculated one from the Alexandria database"}, "values": {"filled_shells": {"Rb 4p": {"electrons_per_atom": 6.0, "centre_eV": -8.69, "lower_mark_eV": -8.8, "upper_mark_eV": -8.6}, "Y 4d": {"electrons_per_atom": 1.2, "centre_eV": -2.61, "lower_mark_eV": -5.9, "upper_mark_eV": -0.7}, "Te 5s": {"electrons_per_atom": 0.6, "centre_eV": -9.54, "lower_mark_eV": -10.8, "upper_mark_eV": -6.0}, "Te 5p": {"electrons_per_atom": 1.2, "centre_eV": -5.53, "lower_mark_eV": -8.4, "upper_mark_eV": -3.3}, "O 2p": {"electrons_per_atom": 5.0, "centre_eV": -2.17, "lower_mark_eV": -5.9, "upper_mark_eV": -0.5}}, "states_at_the_fermi_level_per_eV_per_atom": 0.33, "mean_states_per_eV_per_atom_in_ranges_from_the_fermi_level": {"−1.5 to 0 eV": 0.93, "−0.3 to 0 eV": 0.6, "0 to 0.3 eV": 0.19, "0 to 1.5 eV": 0.037}, "shares_at_the_fermi_level_percent": {"O 2p": 97, "Y 4d": 1, "the rest": 1}, "states_at_the_fermi_level_per_eV_per_atom_of_its_element": {"Y 4d": 0.078, "Te 5s": 0.001, "Te 5p": 0.005, "O 2p": 0.48}}, "ground_state": {"method": "r²SCAN", "program": "our DFT code", "energy_above_hull_meV_per_atom": 47, "magnetic_order": "ferromagnetic", "kind_of_order_is_decided_in_this_method": false}, "notes_on_the_results": {"notes": ["Within 1.5 eV of the Fermi level the density of states, per eV and atom and averaged over about 0.1 eV, is highest (1.29) at −0.90 eV. Within 1.5 eV of the Fermi level it is lowest (0.000) at +1.35 eV.", "The remaining notes are on the crystal's structure and ground state.", "The magnetic order is undecided, since the lowest states are too close to rank with confidence.", "The ground state's Fermi level lies about 0.2 eV below a gap of about 2.3 eV, with 1 hole between them for every 18 atoms."]}, "run_times": {"this_property": ["Our DFT code, r²SCAN single point with density of states (18 atoms, 6×6×6 k-mesh, 11×11×11 k-mesh for the density of states, spin-polarised): 42 s on 16 vCPUs (AMD EPYC)."]}}